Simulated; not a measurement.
{"formula": "CdMoTeO6", "space_group": "P-42_1m", "property": "relaxed structure and ground state", "method": {"name": "B3LYP", "program": "dft", "in_general": "The crystal is relaxed with density functional theory in a plane-wave PAW code, using B3LYP, a hybrid functional that was fitted to molecules, with a fifth of exact exchange, with spin. DFT starts from a learned potential's guess (PET-MAD or PET-OMat) where that lies near the starting structure, and from the starting structure too where the guess goes far. A few collinear magnetic orders are tried wherever a moment survives, and the relaxation keeps the starting symmetry unless such an order lowers it. All this is at 0 K, for perfectly ordered crystals, without zero-point energy, spin–orbit coupling, a Hubbard U or long-range dispersion forces. Here r²SCAN relaxes each crystal first and searches its magnetic orders. B3LYP then relaxes it again on a coarser k-mesh, and its energy is corrected to the usual mesh by the change that r²SCAN shows between the two. In HSE06, where we tested it, that leaves an error of about 2 meV per atom in an insulator, and up to 20 in a metal. Where both functionals give a crystal no moments and a gap of over 0.15 eV, and r²SCAN shows that the coarser mesh displaces its structure, that is corrected in the same way."}, "structure": {"cell": {"a": 5.339, "c": 9.613}, "sites": [["Cd", "2a", 0, 0, 0], ["Mo", "2c", 0, 0.5, 0.3075], ["Te", "2c", 0, 0.5, 0.7537], ["O", "4e", 0.1805, 0.6805, 0.4139], ["O", "4e", 0.2839, 0.7839, 0.7881], ["O", "4e", 0.3117, 0.8117, 0.1167]], "relaxed_in": "B3LYP", "starting_structure": "a measured one from the Crystallography Open Database", "before_relaxation": {"space_group": "P-42_1m", "cell": {"a": 5.286, "c": 9.066}, "sites": [["Cd", "2a", 0, 0, 0], ["Mo", "2c", 0, 0.5, 0.314], ["Te", "2c", 0, 0.5, 0.7424], ["O", "4e", 0.1803, 0.6803, 0.4299], ["O", "4e", 0.2821, 0.7821, 0.7872], ["O", "4e", 0.309, 0.809, 0.1231]]}}, "values": {"volume_Å3_per_atom": 15.22, "density_g_per_cm3": 5.24, "formation_energy_eV_per_atom": -1.59, "band_gap_eV": 4.94, "least_direct_gap_eV": 5.03, "magnetic_order": "none"}, "measured": ["Measured at an unlisted temperature: a = 5.286 Å and c = 9.066 Å (Zhao et al., Journal of Materials Chemistry C, 2013; COD 7233205). The relaxed volume is 8.2% larger. In the measured cell, the relaxed fractional coordinates put every atom within 0.15 Å of its measured place."], "notes_on_the_results": {"notes": ["Relaxed CdMoTeO₆: space group P-42_1m, 18 atoms in the primitive cell, 15.22 Å³ per atom, 5.24 g/cm³", "Neighbours: Cd has 8 O (4 at 2.24 and 4 at 2.79 Å). Mo has 4 O (2 at 1.70 and 2 at 1.87 Å) [MoO₄ tetrahedron, angles 106 to 121°]. Te has 4 O (2 at 1.89 and 2 at 2.17 Å, the nearest two 98° apart). O1 has 1 Mo at 1.70 Å. O2 has 1 Mo at 1.87 Å, 1 Te at 2.17 Å (Mo–O–Te 142°) and 2 Cd at 2.79 Å. O3 has 1 Te at 1.89 Å and 2 Cd at 2.24 Å. The shortest Cd–Cd distance is 3.78 Å and Cd–Mo 3.98 Å.", "The strongest bonds, judged by their lengths, form layers, and the shortest contact between those is O–O at 3.23 Å.", "Formation energy: −1.590 eV per atom, from hcp Cd (space group P6_3/mmc), bcc Mo (space group Im-3m), trigonal Te (space group P3_121) and O₂ molecules.", "Magnetism: no moments.", "r²SCAN had relaxed the crystal to 14.17 Å³ per atom.", "Band gap (B3LYP): 4.94 eV, indirect, from A to a point near k = (0.46, 0, 0.48). The least direct gap is 5.03 eV, at a point near k = (0.46, 0, 0.48). On this structure r²SCAN's gap is 3.70 eV, from a point near k = (0.4, 0.4, 0.47) to a point near k = (0.46, 0, 0.48), and its least direct gap is 3.78 eV. Here k is in the reciprocal axes of the conventional cell."]}, "run_times": {"this_calculation": ["r²SCAN single point, 3 runs (18 atoms): from 11 s (18 k-points) to 27 s (150 k-points) on 4 vCPUs (AMD EPYC), summing to 50 s.", "r²SCAN relaxation (18 atoms, 36 k-points, 7 steps): 16 s on 4 vCPUs (AMD EPYC).", "r²SCAN relaxation (18 atoms, 150 k-points, 2 steps): 17 s on 16 vCPUs (Intel Xeon).", "B3LYP relaxation (18 atoms, 18 k-points, 9 steps): 64 s on 16 vCPUs (Intel Xeon).", "r²SCAN single point with band energies (18 atoms, 36 k-points, bands at 45 k-points): 8 s on 16 vCPUs (AMD EPYC).", "r²SCAN single point with band energies, 3 runs (18 atoms, 36 k-points): from 15 s (bands at 23 k-points) to 19 s (bands at 22 k-points) on 4 vCPUs (AMD EPYC), summing to 49 s.", "B3LYP single point with band energies (18 atoms, 18 k-points, bands at 4 k-points): 33 s on 16 vCPUs (AMD EPYC).", "Together these used 40 vCPU-minutes."]}}